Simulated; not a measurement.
{"formula": "Ni3Zn2B", "space_group": "C2/m", "property": "plasma frequency and Fermi velocity", "method": {"name": "r²SCAN", "program": "The DFT code and BoltzTraP2 26.3.1", "known_error": "In our tests on 28 metals, its plasma frequencies missed the measured ones by 13% in the median and were mostly too high, most of all in the magnets Fe and FeSn, at 1.7 and 2.6 times the measured."}, "notes": ["BoltzTraP2 interpolated the bands from 1332 irreducible k-points. The sums over the Fermi surface are at 300 K, without spin–orbit coupling. The plasma frequency is Drude's, unscreened. All electrons are taken to have one mean free path λ, which isn't calculated. Correlations that make electrons heavier are left out."], "structure": {"cell": {"a": 16.756, "b": 2.606, "c": 6.128, "beta": 111.31}, "sites": [["Ni", "4i", 0.0793, 0, 0.1092], ["Ni", "4i", 0.1164, 0, 0.5608], ["Ni", "4i", 0.2402, 0, 0.32], ["Zn", "4i", 0.3247, 0, 0.0576], ["Zn", "4i", 0.4877, 0, 0.2797], ["B", "4i", 0.3468, 0, 0.6413]], "relaxed_in": "r²SCAN", "starting_structure": "a calculated one from the Open Quantum Materials Database"}, "values": {"plasma_frequency_eV": 4.92, "rms_fermi_velocity_1e5_m_per_s": 4.7, "resistivity_times_mean_free_path_1e-16_ohm_m2": 10.9, "lowest_plasma_frequency_eV": 4.18, "highest_plasma_frequency_eV": 5.54, "resistivity_times_mean_free_path_along_best_axis_1e-16_ohm_m2": 9.25, "resistivity_times_mean_free_path_along_worst_axis_1e-16_ohm_m2": 15.7}, "ground_state": {"method": "r²SCAN", "program": "dft", "energy_above_hull_meV_per_atom": 0, "magnetic_order": "none"}, "notes_on_the_results": {"notes": ["The plasma frequency is 5.54 eV at 6° from c, 4.95 along b and 4.18 at 6° from the normal to the bc plane, with a root mean square of 4.92. On their own k-mesh, these sums have 0.44 states per eV and atom at the Fermi level.", "The resistivity times λ is 9.25 × 10⁻¹⁶ Ω m² along b, 9.59 at 5° from c and 15.7 at 5° from the normal to the bc plane, with a harmonic mean of 10.9."]}, "run_times": {"this_property": ["r²SCAN single point with band energies, 6 runs (12 atoms, 405 k-points): from 12 s (bands at 180 k-points) to 20 s (bands at 320 k-points) on 16 vCPUs (AMD EPYC), summing to 1.7 min.", "BoltzTraP2, band interpolation and Boltzmann transport, 3 runs (12 atoms, 7 bands): from 6 s (180 irreducible k-points) to 11 s (1,332 irreducible k-points) on 4 vCPUs (AMD EPYC), summing to 24 s.", "Together these used 29 vCPU-minutes."]}}